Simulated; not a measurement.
{"material": "amorphous Zr₀.₉Al₀.₁O₁.₉₅ on AlGaAs₂", "family": "amorphous insulators on silicon, germanium and other cubic channels", "design": {"channel": "AlGaAs2", "host": "Zr", "guest": "Al", "share": 0.1, "nitrogen": 0}, "what": "one periodic stack of amorphous Zr₀.₉Al₀.₁O₁.₉₅ and AlGaAs₂(001), with two interfaces", "formula": "Al28Ga24Zr39As40O96", "method": "A stack is periodic, with two abrupt interfaces on AlGaAs₂(001), and has no native oxide, interlayer, hydrogen or fixed charge. Both of the channel's faces end in Al and Ga. The insulator has just enough extra anions to take the electrons of the faces' cut bonds. The channel is an unstrained, ordered cell of eight atoms, and not a random alloy. The insulator was melted and quenched between the faces by the learned potential PET-MAD, with every mass set to 25 u, under restraints that keep the channel whole, its back bonds free of anions, the anions apart and the film unpolarised. Then r²SCAN relaxed it for up to about eight steps at one k-point, with the channel's inner planes held, and lined up the two sides by the potentials at their atoms. The insulator's edges are medians over 6 cells of the glass alone, which PET-MAD quenched and r²SCAN relaxed. They are from PBE0 with 1/ε∞ of exact exchange, in one snapshot of PET-MAD's zero-point and 300 K vibrations. The channel's edges are HSE06's at r²SCAN's lattice, with the valence edge raised as spin–orbit coupling raises r²SCAN's. The code is our DFT code, but for the channel's lattice and spin–orbit shift and the glass's ε∞, which are VASP's.", "check_against_measurements": {"summary": "This method failed its check, against internal photoemission from one group on 12 channels and photoemission from seven groups on silicon. Between channels, a change in the insulator's conduction edge over the channel's valence edge was 0.68 eV off (root mean square), where 0.5 was allowed and predicting no change gives 0.70. A change of insulator was 0.69 eV off for electrons, against 0.64, and 0.87 for holes, against 0.92. Without silica, both were about twice as far off as predicting no change. Against internal photoemission, the conduction edges of insulators other than silica lay 0.5 eV too low on silicon, on average, and 0.5 eV too high on germanium. Barriers for holes were 0.7 eV too high on average, and Al₂O₃'s and HfO₂'s on silicon 0.9 to 2.3 eV too high. Nine of the alloy channels weren't compared, SiGe among them. The channel's gap, which the barrier for electrons subtracts, is unchecked, as are the density, the permittivity and the bonds.", "properties": {}}, "caveats": ["The potential feels no long-range field, and it sets where the ions near the interface end up, and so the interface's dipole. Melting eight pairs again in r²SCAN moved their mean barriers by up to 0.7 eV, and the standard errors leave that out.", "A stack has a gap if r²SCAN gives it over 0.3 eV at its one k-point. The others are averaged in, and the mean is unsound if they are the majority.", "By our own rule, a cell is partly crystallised if its cations' strongest Bragg peak is over half a perfect crystal's. Glassy ones have 0.15 to 0.4 of it, and some lie between.", "The hybrid's gaps of these glasses can miss those of real films by about 2 eV either way. Silica's is 9.9 eV against a measured 8.9 (Afanas'ev and Stesmans, 2000)."], "this_stack": {"electron_barrier_ev": 1.136, "hole_barrier_ev": 2.773, "r2scan_gap_at_one_k_point_ev": 2.167}, "mean_of_all_stacks": {"electron_barrier_ev": 0.97, "hole_barrier_ev": 2.939, "percent_with_a_gap": 100.0}, "partly_crystallised": false, "strongest_bragg_peak_of_the_cations": 0.227, "mean_atom_of_the_channel_faces": {"bonds_to_insulator_anions": 2.0, "bonds_to_insulator_cations": 0.188, "bonds_along_the_face": 0.0, "share_with_under_four_bonds": 0.0}, "largest_force_left_ev_angstrom": 0.147, "quench_ps": 13.8, "structure_from_learned_potential": {"lattice_angstrom": [[11.347, 0.0, 0.0], [0.0, 11.347, 0.0], [0.0, 0.0, 30.993]], "sites_fractional": [["Al", 0.015, 0.0385, 0.465], ["Ga", 0.2307, 0.225, 0.4546], ["Al", 0.9917, 0.4705, 0.4489], ["Ga", 0.2762, 0.7695, 0.4678], ["Al", 0.485, 0.9857, 0.4682], ["Ga", 0.7716, 0.2821, 0.4555], ["Al", 0.5053, 0.5155, 0.4522], ["Ga", 0.7269, 0.6999, 0.4579], ["As", 0.1292, 0.3623, 0.4054], ["As", 0.382, 0.1175, 0.4153], ["As", 0.1225, 0.8785, 0.4221], ["As", 0.3707, 0.6373, 0.4123], ["As", 0.6206, 0.3749, 0.4085], ["As", 0.8781, 0.1322, 0.4129], ["As", 0.6242, 0.8697, 0.4195], ["As", 0.8793, 0.6204, 0.4099], ["Al", 0.9963, 0.2461, 0.363], ["Ga", 0.2481, 0.9956, 0.3697], ["Al", 0.0041, 0.7557, 0.369], ["Ga", 0.2521, 0.5027, 0.3657], ["Al", 0.4981, 0.2457, 0.3663], ["Ga", 0.7488, 0.9975, 0.37], ["Al", 0.5029, 0.7558, 0.3672], ["Ga", 0.7491, 0.499, 0.3648], ["As", 0.1246, 0.125, 0.3204], ["As", 0.3754, 0.375, 0.3204], ["As", 0.1246, 0.625, 0.3204], ["As", 0.3754, 0.875, 0.3204], ["As", 0.6246, 0.125, 0.3204], ["As", 0.8754, 0.375, 0.3204], ["As", 0.6246, 0.625, 0.3204], ["As", 0.8754, 0.875, 0.3204], ["Al", 0.0, 0.0, 0.2746], ["Ga", 0.25, 0.25, 0.2746], ["Al", 0.0, 0.5, 0.2746], ["Ga", 0.25, 0.75, 0.2746], ["Al", 0.5, 0.0, 0.2746], ["Ga", 0.75, 0.25, 0.2746], ["Al", 0.5, 0.5, 0.2746], ["Ga", 0.75, 0.75, 0.2746], ["As", 0.1246, 0.375, 0.2288], ["As", 0.3754, 0.125, 0.2288], ["As", 0.1246, 0.875, 0.2288], ["As", 0.3754, 0.625, 0.2288], ["As", 0.6246, 0.375, 0.2288], ["As", 0.8754, 0.125, 0.2288], ["As", 0.6246, 0.875, 0.2288], ["As", 0.8754, 0.625, 0.2288], ["Al", 0.0, 0.25, 0.1831], ["Ga", 0.25, 0.0, 0.1831], ["Al", 0.0, 0.75, 0.1831], ["Ga", 0.25, 0.5, 0.1831], ["Al", 0.5, 0.25, 0.1831], ["Ga", 0.75, 0.0, 0.1831], ["Al", 0.5, 0.75, 0.1831], ["Ga", 0.75, 0.5, 0.1831], ["As", 0.1246, 0.125, 0.1373], ["As", 0.3754, 0.375, 0.1373], ["As", 0.1246, 0.625, 0.1373], ["As", 0.3754, 0.875, 0.1373], ["As", 0.6246, 0.125, 0.1373], ["As", 0.8754, 0.375, 0.1373], ["As", 0.6246, 0.625, 0.1373], ["As", 0.8754, 0.875, 0.1373], ["Al", 0.9966, 0.0011, 0.0893], ["Ga", 0.2517, 0.2527, 0.092], ["Al", 0.996, 0.5002, 0.091], ["Ga", 0.2462, 0.7552, 0.0914], ["Al", 0.4989, 0.0008, 0.0923], ["Ga", 0.7497, 0.2553, 0.0892], ["Al", 0.4914, 0.5051, 0.0914], ["Ga", 0.7508, 0.7535, 0.091], ["As", 0.128, 0.3779, 0.0461], ["As", 0.3792, 0.1283, 0.0473], ["As", 0.1185, 0.8701, 0.0429], ["As", 0.3689, 0.6344, 0.0443], ["As", 0.6108, 0.3787, 0.0465], ["As", 0.8845, 0.1364, 0.0405], ["As", 0.6224, 0.881, 0.0449], ["As", 0.8713, 0.6258, 0.0452], ["Al", 0.0503, 0.2331, 0.9952], ["Ga", 0.2465, 0.0084, 0.0049], ["Al", 0.0105, 0.7241, 0.9956], ["Ga", 0.2212, 0.5291, 0.0004], ["Al", 0.503, 0.2451, 0.9974], ["Ga", 0.7245, 0.0352, 0.0033], ["Al", 0.5127, 0.7407, 0.9994], ["Ga", 0.7148, 0.5248, 0.0042], ["Zr", 0.2593, 0.4758, 0.5231], ["O", 0.7284, 0.8577, 0.6797], ["O", 0.0959, 0.5464, 0.7861], ["O", 0.1339, 0.3954, 0.5663], ["O", 0.0691, 0.0659, 0.887], ["O", 0.7824, 0.4492, 0.959], ["O", 0.6524, 0.3455, 0.7965], ["O", 0.4747, 0.7821, 0.947], ["Zr", 0.1516, 0.9882, 0.7524], ["O", 0.6039, 0.2625, 0.8732], ["Zr", 0.2263, 0.0998, 0.9136], ["O", 0.3983, 0.1428, 0.7214], ["O", 0.0727, 0.7953, 0.6331], ["O", 0.6205, 0.1541, 0.9798], ["O", 0.9855, 0.8473, 0.5562], ["Zr", 0.6422, 0.1283, 0.9127], ["O", 0.6709, 0.0494, 0.7578], ["O", 0.2464, 0.6702, 0.6137], ["O", 0.7794, 0.7352, 0.5106], ["O", 0.1042, 0.6217, 0.971], ["O", 0.2282, 0.5016, 0.8671], ["O", 0.6365, 0.5779, 0.8122], ["Zr", 0.6764, 0.4927, 0.7534], ["Zr", 0.2704, 0.5191, 0.8063], ["O", 0.4258, 0.2971, 0.9529], ["Zr", 0.6593, 0.2634, 0.6792], ["O", 0.7229, 0.091, 0.6663], ["O", 0.5436, 0.2975, 0.5657], ["O", 0.3197, 0.3524, 0.6727], ["O", 0.4402, 0.7769, 0.5686], ["Zr", 0.0997, 0.8797, 0.8633], ["O", 0.0343, 0.6398, 0.6973], ["Zr", 0.8603, 0.723, 0.564], ["O", 0.8333, 0.2093, 0.9072], ["O", 0.8595, 0.4604, 0.7687], ["O", 0.9864, 0.1013, 0.7383], ["O", 0.5688, 0.3821, 0.719], ["O", 0.6863, 0.2683, 0.5063], ["O", 0.7019, 0.7161, 0.9043], ["O", 0.8574, 0.1673, 0.8079], ["Zr", 0.6667, 0.9606, 0.6269], ["O", 0.1357, 0.7248, 0.8869], ["O", 0.5803, 0.5542, 0.5765], ["O", 0.0038, 0.5131, 0.8916], ["O", 0.4972, 0.487, 0.6469], ["O", 0.5273, 0.5049, 0.9055], ["O", 0.7903, 0.4906, 0.5614], ["O", 0.2901, 0.2009, 0.5942], ["O", 0.7349, 0.3852, 0.6463], ["O", 0.5145, 0.5989, 0.7443], ["Zr", 0.4217, 0.884, 0.8905], ["Zr", 0.6269, 0.4341, 0.8542], ["O", 0.7455, 0.9872, 0.9451], ["O", 0.5733, 0.8199, 0.7578], ["O", 0.7186, 0.0541, 0.8579], ["Zr", 0.8104, 0.8412, 0.9171], ["O", 0.8034, 0.4362, 0.8615], ["O", 0.5908, 0.7155, 0.6331], ["Al", 0.5623, 0.6605, 0.9202], ["O", 0.3048, 0.9754, 0.95], ["O", 0.3409, 0.6699, 0.7999], ["Zr", 0.5754, 0.7423, 0.698], ["Zr", 0.5068, 0.718, 0.8073], ["O", 0.4408, 0.463, 0.4995], ["O", 0.2596, 0.3005, 0.5066], ["O", 0.1545, 0.8691, 0.7026], ["Zr", 0.6261, 0.4441, 0.5309], ["Zr", 0.4321, 0.6378, 0.6079], ["O", 0.0253, 0.3157, 0.9502], ["O", 0.0582, 0.0748, 0.5899], ["O", 0.4189, 0.4041, 0.8371], ["O", 0.4879, 0.1347, 0.8045], ["Zr", 0.4836, 0.9822, 0.7615], ["Zr", 0.4132, 0.4923, 0.7038], ["Zr", 0.3722, 0.4036, 0.9051], ["Zr", 0.2023, 0.7111, 0.6759], ["O", 0.5068, 0.2109, 0.6481], ["O", 0.2137, 0.1657, 0.7787], ["Al", 0.6156, 0.1662, 0.5426], ["O", 0.3972, 0.6816, 0.6769], ["O", 0.0049, 0.6145, 0.561], ["Zr", 0.137, 0.7462, 0.5661], ["Zr", 0.4063, 0.3257, 0.6097], ["O", 0.3205, 0.3746, 0.7638], ["Zr", 0.6978, 0.5528, 0.6298], ["O", 0.4823, 0.7139, 0.8726], ["O", 0.2632, 0.9579, 0.8709], ["O", 0.0124, 0.3269, 0.8181], ["O", 0.2378, 0.6659, 0.5146], ["O", 0.5043, 0.0033, 0.6061], ["O", 0.8791, 0.3962, 0.4779], ["Zr", 0.9131, 0.7831, 0.6763], ["Zr", 0.8969, 0.0966, 0.8647], ["O", 0.9648, 0.2564, 0.5497], ["Zr", 0.8943, 0.019, 0.5639], ["O", 0.9286, 0.7968, 0.9577], ["O", 0.9062, 0.0177, 0.5032], ["O", 0.4765, 0.8942, 0.8253], ["Zr", 0.6728, 0.1685, 0.806], ["O", 0.7247, 0.0929, 0.5749], ["O", 0.2904, 0.9481, 0.6271], ["O", 0.6349, 0.5681, 0.4777], ["O", 0.6056, 0.6281, 0.9792], ["O", 0.5187, 0.0571, 0.5177], ["O", 0.8355, 0.6665, 0.6289], ["Zr", 0.9417, 0.2693, 0.7577], ["Al", 0.0896, 0.5198, 0.7287], ["Zr", 0.3532, 0.2405, 0.8124], ["O", 0.896, 0.8613, 0.7338], ["O", 0.3827, 0.8839, 0.489], ["O", 0.1527, 0.1287, 0.9761], ["O", 0.7023, 0.6027, 0.6989], ["O", 0.9143, 0.909, 0.8701], ["O", 0.2152, 0.8965, 0.5508], ["Zr", 0.3849, 0.9317, 0.5594], ["O", 0.264, 0.5004, 0.9433], ["Zr", 0.8918, 0.385, 0.9198], ["O", 0.7886, 0.2419, 0.7274], ["Zr", 0.9571, 0.4815, 0.8253], ["O", 0.7879, 0.8821, 0.59], ["Zr", 0.1154, 0.9789, 0.6415], ["Zr", 0.9603, 0.4323, 0.5413], ["Zr", 0.8272, 0.0162, 0.717], ["O", 0.2987, 0.2344, 0.8767], ["O", 0.505, 0.0288, 0.9041], ["O", 0.0876, 0.9009, 0.8018], ["Zr", 0.1398, 0.2186, 0.5526], ["Zr", 0.2437, 0.2495, 0.7175], ["O", 0.3158, 0.9425, 0.7608], ["O", 0.1243, 0.1305, 0.4879], ["O", 0.1927, 0.0997, 0.6848], ["O", 0.0817, 0.4886, 0.4939], ["Al", 0.1414, 0.5801, 0.9108], ["O", 0.9368, 0.9646, 0.6609], ["O", 0.0771, 0.3606, 0.7239], ["O", 0.3516, 0.481, 0.5796], ["O", 0.5003, 0.9364, 0.6908], ["Zr", 0.4005, 0.0576, 0.6612], ["O", 0.2385, 0.5594, 0.7155]]}, "structure_after_r2scan": {"lattice_angstrom": [[11.347, 0.0, 0.0], [0.0, 11.347, 0.0], [0.0, 0.0, 30.993]], "sites_fractional": [["Al", 0.0157, 0.0386, 0.4636], ["Ga", 0.2299, 0.2252, 0.4542], ["Al", 0.9932, 0.4713, 0.4481], ["Ga", 0.279, 0.7707, 0.4679], ["Al", 0.4873, 0.9874, 0.4679], ["Ga", 0.773, 0.2834, 0.4552], ["Al", 0.5053, 0.5165, 0.4515], ["Ga", 0.7258, 0.7014, 0.4582], ["As", 0.1307, 0.3628, 0.405], ["As", 0.3821, 0.1187, 0.4156], ["As", 0.1242, 0.8782, 0.422], ["As", 0.3709, 0.6392, 0.412], ["As", 0.6219, 0.3754, 0.4085], ["As", 0.8775, 0.1332, 0.4125], ["As", 0.6251, 0.8705, 0.4194], ["As", 0.8788, 0.6225, 0.4105], ["Al", 0.9967, 0.2469, 0.3629], ["Ga", 0.2487, 0.9961, 0.3696], ["Al", 0.0046, 0.7559, 0.3689], ["Ga", 0.2531, 0.5035, 0.3655], ["Al", 0.4984, 0.2463, 0.3662], ["Ga", 0.749, 0.9977, 0.3694], ["Al", 0.5038, 0.7569, 0.367], ["Ga", 0.7502, 0.5002, 0.3648], ["As", 0.1246, 0.125, 0.3204], ["As", 0.3754, 0.375, 0.3204], ["As", 0.1246, 0.625, 0.3204], ["As", 0.3754, 0.875, 0.3204], ["As", 0.6246, 0.125, 0.3204], ["As", 0.8754, 0.375, 0.3204], ["As", 0.6246, 0.625, 0.3204], ["As", 0.8754, 0.875, 0.3204], ["Al", 0.0, 0.0, 0.2746], ["Ga", 0.25, 0.25, 0.2746], ["Al", 0.0, 0.5, 0.2746], ["Ga", 0.25, 0.75, 0.2746], ["Al", 0.5, 0.0, 0.2746], ["Ga", 0.75, 0.25, 0.2746], ["Al", 0.5, 0.5, 0.2746], ["Ga", 0.75, 0.75, 0.2746], ["As", 0.1246, 0.375, 0.2288], ["As", 0.3754, 0.125, 0.2288], ["As", 0.1246, 0.875, 0.2288], ["As", 0.3754, 0.625, 0.2288], ["As", 0.6246, 0.375, 0.2288], ["As", 0.8754, 0.125, 0.2288], ["As", 0.6246, 0.875, 0.2288], ["As", 0.8754, 0.625, 0.2288], ["Al", 0.0, 0.25, 0.1831], ["Ga", 0.25, 0.0, 0.1831], ["Al", 0.0, 0.75, 0.1831], ["Ga", 0.25, 0.5, 0.1831], ["Al", 0.5, 0.25, 0.1831], ["Ga", 0.75, 0.0, 0.1831], ["Al", 0.5, 0.75, 0.1831], ["Ga", 0.75, 0.5, 0.1831], ["As", 0.1246, 0.125, 0.1373], ["As", 0.3754, 0.375, 0.1373], ["As", 0.1246, 0.625, 0.1373], ["As", 0.3754, 0.875, 0.1373], ["As", 0.6246, 0.125, 0.1373], ["As", 0.8754, 0.375, 0.1373], ["As", 0.6246, 0.625, 0.1373], ["As", 0.8754, 0.875, 0.1373], ["Al", 0.9976, 0.0, 0.0893], ["Ga", 0.2523, 0.2515, 0.0922], ["Al", 0.9975, 0.4985, 0.0909], ["Ga", 0.2467, 0.754, 0.0916], ["Al", 0.4997, 0.9996, 0.0922], ["Ga", 0.7506, 0.2538, 0.0897], ["Al", 0.4927, 0.5037, 0.0916], ["Ga", 0.7522, 0.7515, 0.0915], ["As", 0.129, 0.3754, 0.0456], ["As", 0.3781, 0.1256, 0.047], ["As", 0.1179, 0.8668, 0.0429], ["As", 0.3703, 0.6329, 0.0445], ["As", 0.6105, 0.3749, 0.0468], ["As", 0.8861, 0.1358, 0.0406], ["As", 0.6237, 0.8772, 0.0452], ["As", 0.8716, 0.6234, 0.0452], ["Al", 0.0524, 0.229, 0.9948], ["Ga", 0.2477, 0.0022, 0.0047], ["Al", 0.0103, 0.7218, 0.9954], ["Ga", 0.2232, 0.5274, 0.0008], ["Al", 0.5031, 0.2407, 0.9976], ["Ga", 0.7277, 0.0299, 0.0045], ["Al", 0.5158, 0.7361, 0.9996], ["Ga", 0.7163, 0.5195, 0.0046], ["Zr", 0.2595, 0.4766, 0.5224], ["O", 0.7272, 0.8529, 0.6774], ["O", 0.0989, 0.5501, 0.7871], ["O", 0.1309, 0.3954, 0.5656], ["O", 0.0699, 0.0614, 0.8867], ["O", 0.7836, 0.4386, 0.9605], ["O", 0.6459, 0.3413, 0.7976], ["O", 0.4773, 0.7771, 0.9472], ["Zr", 0.1674, 0.9895, 0.7531], ["O", 0.6085, 0.2545, 0.8734], ["Zr", 0.2263, 0.095, 0.9139], ["O", 0.3789, 0.1413, 0.718], ["O", 0.0728, 0.7968, 0.6338], ["O", 0.6218, 0.1489, 0.9813], ["O", 0.9914, 0.852, 0.5542], ["Zr", 0.6448, 0.122, 0.9152], ["O", 0.6735, 0.0525, 0.7604], ["O", 0.247, 0.6722, 0.6137], ["O", 0.777, 0.7438, 0.5104], ["O", 0.1077, 0.6214, 0.9714], ["O", 0.2276, 0.4987, 0.8678], ["O", 0.6393, 0.5692, 0.8122], ["Zr", 0.6822, 0.478, 0.7516], ["Zr", 0.2713, 0.5147, 0.807], ["O", 0.4282, 0.2893, 0.9519], ["Zr", 0.6585, 0.2664, 0.6787], ["O", 0.7271, 0.0947, 0.6712], ["O", 0.5407, 0.297, 0.5649], ["O", 0.314, 0.3512, 0.6723], ["O", 0.4418, 0.773, 0.5683], ["Zr", 0.1001, 0.8773, 0.8621], ["O", 0.034, 0.6387, 0.6971], ["Zr", 0.8638, 0.7304, 0.5624], ["O", 0.8357, 0.202, 0.9088], ["O", 0.8618, 0.4722, 0.7738], ["O", 0.9502, 0.1104, 0.7405], ["O", 0.5581, 0.3769, 0.718], ["O", 0.6862, 0.2688, 0.5058], ["O", 0.703, 0.7083, 0.9029], ["O", 0.847, 0.1835, 0.8119], ["Zr", 0.6787, 0.9706, 0.6272], ["O", 0.1363, 0.7219, 0.886], ["O", 0.5777, 0.5494, 0.576], ["O", 0.0045, 0.5124, 0.8945], ["O", 0.4907, 0.4817, 0.6464], ["O", 0.5285, 0.4983, 0.9057], ["O", 0.7894, 0.4905, 0.5599], ["O", 0.2877, 0.2071, 0.5932], ["O", 0.7257, 0.3793, 0.64], ["O", 0.5224, 0.5937, 0.7424], ["Zr", 0.4221, 0.8777, 0.8919], ["Zr", 0.6314, 0.4314, 0.8549], ["O", 0.7465, 0.9804, 0.9463], ["O", 0.5856, 0.8108, 0.7593], ["O", 0.7219, 0.0463, 0.8598], ["Zr", 0.8095, 0.836, 0.9163], ["O", 0.8059, 0.4328, 0.8633], ["O", 0.5907, 0.7042, 0.6335], ["Al", 0.5636, 0.6543, 0.9204], ["O", 0.3052, 0.9679, 0.9496], ["O", 0.3492, 0.6611, 0.7984], ["Zr", 0.5806, 0.7353, 0.698], ["Zr", 0.5146, 0.7076, 0.808], ["O", 0.4378, 0.4645, 0.4982], ["O", 0.2583, 0.3015, 0.506], ["O", 0.168, 0.8685, 0.703], ["Zr", 0.6267, 0.4433, 0.53], ["Zr", 0.4311, 0.6346, 0.608], ["O", 0.0315, 0.31, 0.949], ["O", 0.0574, 0.0755, 0.5913], ["O", 0.4161, 0.398, 0.8376], ["O", 0.4832, 0.1302, 0.8039], ["Zr", 0.4947, 0.9697, 0.7653], ["Zr", 0.4117, 0.49, 0.7042], ["Zr", 0.3714, 0.3986, 0.9052], ["Zr", 0.2041, 0.7098, 0.6762], ["O", 0.5072, 0.2064, 0.6474], ["O", 0.2092, 0.1637, 0.7789], ["Al", 0.6161, 0.1687, 0.5426], ["O", 0.3972, 0.6795, 0.6771], ["O", 0.0053, 0.6187, 0.5589], ["Zr", 0.1395, 0.7492, 0.5658], ["Zr", 0.4065, 0.3268, 0.6103], ["O", 0.3153, 0.3714, 0.764], ["Zr", 0.7, 0.5505, 0.6275], ["O", 0.4807, 0.7062, 0.8731], ["O", 0.2649, 0.9535, 0.8708], ["O", 0.016, 0.3327, 0.8188], ["O", 0.2376, 0.6674, 0.5141], ["O", 0.513, 0.9921, 0.6073], ["O", 0.8807, 0.397, 0.4771], ["Zr", 0.9126, 0.7745, 0.6752], ["Zr", 0.8978, 0.0946, 0.8647], ["O", 0.964, 0.2531, 0.5482], ["Zr", 0.8987, 0.0282, 0.5617], ["O", 0.9275, 0.7914, 0.9569], ["O", 0.9047, 0.0185, 0.5012], ["O", 0.4871, 0.886, 0.8266], ["Zr", 0.6656, 0.1671, 0.8115], ["O", 0.7267, 0.0995, 0.5758], ["O", 0.289, 0.9624, 0.629], ["O", 0.6341, 0.5695, 0.4778], ["O", 0.6078, 0.6232, 0.9789], ["O", 0.5216, 0.0564, 0.5182], ["O", 0.8373, 0.6666, 0.6263], ["Zr", 0.9308, 0.2807, 0.76], ["Al", 0.0881, 0.5218, 0.7301], ["Zr", 0.3486, 0.2364, 0.8126], ["O", 0.8878, 0.8405, 0.7349], ["O", 0.3866, 0.8847, 0.4889], ["O", 0.1533, 0.1219, 0.9763], ["O", 0.7087, 0.5937, 0.6969], ["O", 0.9156, 0.9045, 0.87], ["O", 0.2225, 0.8979, 0.5515], ["Zr", 0.3924, 0.9298, 0.5589], ["O", 0.2668, 0.4979, 0.9438], ["Zr", 0.8943, 0.3798, 0.9208], ["O", 0.7781, 0.3057, 0.7271], ["Zr", 0.9627, 0.4876, 0.8281], ["O", 0.7975, 0.8902, 0.5901], ["Zr", 0.1116, 0.9819, 0.6445], ["Zr", 0.9607, 0.4322, 0.5406], ["Zr", 0.824, 0.9971, 0.7208], ["O", 0.2972, 0.2292, 0.8767], ["O", 0.5091, 0.0215, 0.9045], ["O", 0.0867, 0.908, 0.8007], ["Zr", 0.1411, 0.2189, 0.5523], ["Zr", 0.2334, 0.2522, 0.7168], ["O", 0.3246, 0.9374, 0.7646], ["O", 0.1249, 0.129, 0.4872], ["O", 0.1557, 0.1028, 0.6913], ["O", 0.0822, 0.4884, 0.4934], ["Al", 0.1434, 0.5789, 0.9119], ["O", 0.9368, 0.9576, 0.6655], ["O", 0.0701, 0.3641, 0.7255], ["O", 0.348, 0.4804, 0.5792], ["O", 0.5031, 0.9312, 0.6952], ["Zr", 0.411, 0.0512, 0.6627], ["O", 0.2366, 0.5575, 0.7155]]}, "definitions": "The barrier for holes is the channel's valence edge less the insulator's, and that for electrons is the insulator's conduction edge less the channel's. By our own rule, the glass's valence edge passes over one filled level for every 20 anions, which in oxides usually puts it 0.2 to 0.7 eV under the highest, and with nitrogen can put it further. Its conduction edge passes over up to as many empty levels that are spread over fewer than ten atoms.", "run_times": ["r²SCAN and HSE06 on the channel's crystal in our DFT code (8 atoms): 41 s on 16 vCPUs (AMD EPYC).", "melt, quench and vibrations of the glass with PET-MAD, 6 runs (103 atoms): 2,084 to 2,220 s each on 4 vCPUs (AMD EPYC).", "r²SCAN relaxation of the glass in our DFT code, 6 runs (103 atoms): 127 to 911 s each on 16 vCPUs (AMD EPYC, Intel Xeon).", "levels of the glass in our DFT code, once with HSE06 and twice with dielectric-dependent PBE0, 6 runs (103 atoms): 203 to 425 s each on 16 vCPUs (AMD EPYC, Intel Xeon).", "melt and quench of the insulator on the channel with PET-MAD, 10 runs (227 atoms): 588 to 1,374 s each on 16 vCPUs (AMD EPYC, Intel Xeon).", "r²SCAN relaxation of the stack in our DFT code, 10 runs (227 atoms): 173 to 424 s each on 16 vCPUs (AMD EPYC, Intel Xeon)."]}